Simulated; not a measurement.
{"formula": "Sr3Au2Al9", "space_group": "Immm", "property": "orbital make-up of the electronic states", "method": {"name": "r²SCAN, with Löwdin's projections of the states", "program": "our DFT code", "known_error": "In our tests on 61 crystals, our DFT code and VASP agreed within 0.05 eV on a centre and 1 point on a share nine times in ten, but another choice of orbitals often changes a share by 10 to 60% of itself, and typically moves a centre by 0.1 eV, or by 0.3 for an early metal's d and 0.7 for a metal's p."}, "notes": ["Our DFT code projects the states on free atoms' orbitals, made orthogonal by Löwdin's method, and our own script averages over energy, so counts and shares are approximate.", "A shell's centre is the mean energy of the middle 80% of its filled states, over all its element's atoms, and its marks are the means around their 10% and 90% points. Its count includes its share of the bonds, so a formally empty shell has one too.", "Energies are from the Fermi level, and states are counted down to −12 eV, or −17 for Al 3p. A shell may have gaps between its marks, so its centre is a mean and needn't be a level. Weight in a distant band can pull a mark far out, and the centre too.", "Densities of states are of both spins, and are converged to about 5%, except beside narrow peaks and in dips. Those at the Fermi level are averaged over about 0.1 eV, so beside a steep edge they take in its tail.", "The rest of the states lies in shells that aren't named, such as most elements' outer s, or in no orbital, as between the atoms. Most metals' empty p shells aren't projected on, so their neighbours' counts and shares take in part of that weight.", "The empty d shell of Sr is projected on for the shares, and not for the counts.", "The d shell of Sr is wide enough to take in part of the neighbours' states, so its weight at the Fermi level can be too high.", "These states are calculated without spin–orbit coupling, which would split Au 5d."], "values": {"filled_shells": {"Au 5d": {"electrons_per_atom": 9.6, "centre_eV": -5.6, "lower_mark_eV": -6.6, "upper_mark_eV": -4.1}, "Al 3p": {"electrons_per_atom": 2.4, "centre_eV": -2.88, "lower_mark_eV": -6.8, "upper_mark_eV": -0.6}}, "states_at_the_fermi_level_per_eV_per_atom": 0.35, "mean_states_per_eV_per_atom_in_ranges_from_the_fermi_level": {"−1.5 to 0 eV": 0.42, "−0.3 to 0 eV": 0.37, "0 to 0.3 eV": 0.35, "0 to 1.5 eV": 0.32}, "shares_at_the_fermi_level_percent": {"Al 3p": 48, "Sr 4d": 31, "Au 5d": 3, "the rest": 17}, "states_at_the_fermi_level_per_eV_per_atom_of_its_element": {"Sr 4d": 0.52, "Au 5d": 0.073, "Al 3p": 0.27}}, "structure": {"cell": {"a": 4.475, "b": 10.411, "c": 12.872}, "sites": [["Sr", "2a", 0, 0, 0], ["Sr", "4i", 0, 0, 0.3121], ["Au", "4h", 0, 0.2252, 0.5], ["Al", "2d", 0.5, 0, 0.5], ["Al", "8l", 0, 0.2806, 0.1255], ["Al", "8l", 0, 0.3641, 0.3321]], "relaxed_in": "r²SCAN", "starting_structure": "a calculated one from the Alexandria database"}, "ground_state": {"method": "r²SCAN", "program": "our DFT code", "energy_above_hull_meV_per_atom": 104, "magnetic_order": "none"}, "notes_on_the_results": {"notes": ["Within 1.5 eV of the Fermi level the density of states, per eV and atom and averaged over about 0.1 eV, is highest (0.59) at the lower end of that range. Within 1.5 eV of the Fermi level it is lowest (0.29) at +0.45 eV."]}, "run_times": {"this_property": ["Our DFT code, r²SCAN single point with density of states, 2 runs (14 atoms, 9×9×9 k-mesh, 16×16×16 k-mesh for the density of states): 74 s to 1.7 min each on 16 vCPUs.", "Of these, the runs added for the analysis of the shells (methods run: r²SCAN) used 20 vCPU-minutes.", "Of these, the runs added for the analysis of the Fermi level (methods run: r²SCAN) used 27 vCPU-minutes.", "A calculation may also rest on runs that weren't added for it."]}}